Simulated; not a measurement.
{"formula": "Ag2AuAsS4", "space_group": "I-4", "property": "second-order optical susceptibility", "method": {"name": "r²SCAN perturbation theory to third order, for the electrons at low frequency with the ions held", "program": "The DFT code, with our own scripts for the figures over directions", "known_error": "The error of these figures isn't known, since our tests against measurement counted no such run."}, "notes": ["The response has local fields but no excitons, and keeps r²SCAN's own gap, which is about 0.3 eV on its k-mesh, though a mesh can miss the band edges.", "If spin–orbit coupling, which this response leaves out, makes the real gap narrower than r²SCAN's is without it, the electrons' response is probably larger, and if it closes or inverts the gap these values don't hold.", "The remaining notes are on the crystal's structure and ground state.", "The ground state's two gaps alone don't show whether spin–orbit coupling has inverted the bands.", "r²SCAN puts Cu's and Ag's filled d levels too high, so such a compound's gap is typically 0.6 to 1.1 eV too narrow, and can close."], "caution": "Some of these results are doubtful; see the notes after them.", "structure": {"cell": {"a": 5.722, "c": 11.01}, "sites": [["Ag", "2a", 0, 0, 0], ["Ag", "2c", 0, 0.5, 0.25], ["Au", "2b", 0, 0, 0.5], ["As", "2d", 0, 0.5, 0.75], ["S", "8g", 0.2195, 0.2724, 0.6335]], "relaxed_in": "r²SCAN", "starting_structure": "a calculated one from the Alexandria database"}, "values": {"powder_d_pm_per_V": null, "largest_d_with_pump_and_harmonic_polarised_alike_pm_per_V": null}, "ground_state": {"method": "r²SCAN", "program": "dft", "energy_above_hull_meV_per_atom": 93, "magnetic_order": "none"}, "notes_on_the_results": {"notes": ["This run failed a check, so its figures are only in these notes, as calculated, and aren't given as values. In r²SCAN the gap is only 0.26 eV, under our limit of 0.3 eV, below which a response of third order may be far off. In r²SCAN the least direct gap is only 0.26 eV, under our limit of 0.7 eV, below which a response of third order depends strongly on the gap, and may not be converged.", "d = χ⁽²⁾/2 in pm/V, with x, y and z along a, b and c: d₁₄ = +220, d₃₁ = +86.2, and symmetry gives the rest.", "Kurtz and Perry's root mean square over orientations, as for a powder, is 200 pm/V. With the pump and its harmonic polarised alike, d reaches 273 pm/V, at θ = 55° from z and φ = 34° from x.", "The electrons' refractive index at low frequency is 3.359 for light polarised across c and 3.397 along it. Miller's ratio, the powder's d over the cube of the mean susceptibility of 10.4, is 0.179 pm/V. The run bounds its own numerical error at 0.09 pm/V in an entry of d.", "A vibration at Γ is imaginary, at 41i cm⁻¹, so in r²SCAN the crystal would distort, unless zero-point motion or heat holds it. The values are for the structure as it stands."]}, "run_times": {"this_property": ["r²SCAN DFPT Raman tensors and χ⁽²⁾ with their ground state (8 atoms, 4×4×4 k-mesh, 8×8×8 k-mesh for the density and further k-points of its own for the field's response): 33 min on 16 vCPUs (Intel Xeon)."]}}